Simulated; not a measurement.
{"formula": "Pd2PtIn", "space_group": "Pmmn", "property": "Bader charges", "method": {"name": "r²SCAN, with Bader's analysis of the density", "program": "our DFT code", "known_error": "In our tests on over 100 crystals, our DFT code's and VASP's mean charges of an element differed by 0.01 e in the median, and by about 0.3 e at most, in perchlorates, where our DFT code's match a calculation with all the electrons."}, "notes": ["A Bader charge is not an oxidation state: in a salt it's usually smaller, and in an alloy it also counts how the atoms share the space.", "Our own script averages the atoms' charges, and gives any maximum of the density on a bond between two like atoms of a non-metal or metalloid to those atoms.", "Electrons between the atoms, as in an electride, count as an atom's unless the density has a maximum there.", "The values leave out spin–orbit coupling."], "caution": "The crystal's structure or ground state is in some doubt; see the notes after the results.", "structure": {"origin_choice": 2, "cell": {"a": 4.625, "b": 5.793, "c": 4.807}, "sites": [["Pd", "4e", 0.25, 0.5017, 0.175], ["Pt", "2a", 0.25, 0.25, 0.6841], ["In", "2b", 0.25, 0.75, 0.6734]], "relaxed_in": "r²SCAN", "starting_structure": "a calculated one from the Alexandria database"}, "values": {"mean_charges_e": {"Pd": -0.19, "Pt": -0.54, "In": 0.93}, "mean_basin_volumes_Å3": {"Pd": 15.8, "Pt": 18.6, "In": 14.2}}, "ground_state": {"method": "r²SCAN", "program": "our DFT code", "energy_above_hull_meV_per_atom": 28, "magnetic_order": "none"}, "notes_on_the_results": {"notes": ["The remaining notes are on the crystal's structure and ground state.", "Another structure of this formula, one from Alexandria in space group P4/mmm, lies 13 meV per atom below the crystal."]}, "run_times": {"this_property": ["Our DFT code, r²SCAN single point with Bader charges (8 atoms, 672 k-points): 36 s on 4 vCPUs (AMD EPYC)."]}}